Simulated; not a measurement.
{"step": "Si–H → bare Si + H on a nearby anion", "site": "a dangling bond on Si, backed by one Ge, one O and one Si", "place": "0.7 Å into the Si₀.₅Ge₀.₅ from interface 2, strained Si₀.₅Ge₀.₅(001) under SiO₂", "stack": "SiO₂ on strained Si₀.₅Ge₀.₅(001)", "series": ["the step X–H → bare X + H on a nearby anion (X is the site's own atom), at the dangling bonds in a stack of SiO₂ on strained Si₀.₅Ge₀.₅(001)", "X–H → bare X + H on a nearby anion (X is the site's own atom), at the dangling bond that H111 leaves in a stack of SiO₂ on Si(001) (model 3), and in stacks of the same bonding, by the channel's share of Ge"], "model": "The clean cell has 208 atoms and is 10.9 × 10.9 Å in the plane. It repeats 18 Å of Si₀.₅Ge₀.₅ and 12 Å of amorphous SiO₂, with no vacuum. In the plane the Si₀.₅Ge₀.₅ has r²SCAN's lattice constant of Si (a = 5.444 Å). The alloy is ordered, but its atoms that bond to the film's anions are all Si, and so are those that bear H. Its band edges are those of a 16-atom cell, which in r²SCAN lay within 0.06 eV (about 10% of the gap) of the mean of six random 64-atom ones. The film is one small, fully bonded network of about 2.2 g/cm³, which stands in for the glass. The channel's atoms with one, two and three bonds to O number 2, 5 and 2 at interface 1, and 2, 5 and 0 at interface 2. The cell has the bonds of a model of SiO₂ on Si(001). That is one of 48 networks that were annealed by switching bonds under a model of springs, with six H atoms on chosen sorts of site. The learned potential PET-MAD relaxed the lowest, and r²SCAN chose among eight for a low energy, a clean gap, a small field in the channel and a usual density. The cell was aged until 47 anneals and pushes with PET-MAD proposed nothing that r²SCAN put 0.01 eV lower. r²SCAN then relaxed its atoms and its period. A real interface has many local structures, and this is only one. The disorder of so small a cell leaves a built-in field of about 0.5 V/nm in the film, in HSE06, which shifts its levels with depth.", "method": "Plane-wave PAW DFT in our DFT code, with waves that fade out about a cutoff of 510 eV and end at 561, the one k-point (¼, ¼, ¼) and 0.01 eV of Gaussian smearing. A model of springs sketched routes for this step, with its possible partners and the sides from which they meet. A learned potential followed those, and proposed 2 routes. The meta-GGA r²SCAN took a single point at each one's top, and relaxed the ends of each, with all atoms free in a fixed lattice. It ran a climbing-image nudged elastic band of five inner images on 1 of them. The screened hybrid HSE06 then relaxed that route's ends and band again. The values in the double range-separated hybrid HISS are single points on HSE06's structures. The values in the GGA RPBE are single points on r²SCAN's structures. The periodic images of each stage's fitted dipole are removed by this study's own model of layered dielectrics. Every functional's start, top and end were solved with a search for lower electronic states. This is one step at one site of one model, and another mechanism can be lower. The energies have no vibrations, tunnelling or temperature.", "known_errors": "Against 10 measured activation energies of H₂'s reaction with dangling bonds and of the H's loss, with zero-point terms, HSE06 was 0.35 eV off on average (16% of their size). That missed our marks, but beat predicting no change between like cases. The others' mean misses were: HISS 0.36 eV (17%), r²SCAN 0.39 eV (18%). At the Si and Ge of a channel, its barriers counted from H₂ in the gas were on average 0.33 eV too low (21%), and its energies to free an H atom 0.48 eV too high (18%). Some of the measured barriers count from H₂ dissolved in the oxide, which could move that first error by 0.1 eV (6%) either way. Those are all in Si, SiGe, SiC or SiO₂, and no other material's, passivant's or step's energy was checked. In 162 cases drawn at random, a wider search from another seed found a top over 0.1 eV lower in r²SCAN for 11, by up to 1.05 eV (65% of its barrier). In 124 cases, VASP's r²SCAN barrier on the same structures differed by 0.01 eV on average (0.9%).", "conventions": "The reaction energy is the end's less the start's. Each is this route's own local minimum, with the reactants or the products side by side, and their lowest form can lie well under it. Atoms keep their numbers in the clean stack, but for added ones and the site's own H, which follow those, and z runs across the layers. Each near atom is given in one periodic image, so a bond may cross the cell's edge. An IAO charge is an atom's charge in our DFT code's intrinsic atomic orbitals.", "bonds_in_HSE06": {"broken": ["Si1–H209"], "formed": ["O154–H209"]}, "barrier_eV": {"HSE06": 3.21, "HISS": 3.48, "r²SCAN": 3.19, "RPBE": 2.97}, "reverse_barrier_eV": {"HSE06": 0.66, "HISS": 0.72, "r²SCAN": 0.55, "RPBE": 0.55}, "reaction_energy_eV": {"HSE06": 2.55, "HISS": 2.76, "r²SCAN": 2.64, "RPBE": 2.41}, "agreement_of_the_functionals": {"spread_of_the_barrier": "0.51 eV, or 16% of HSE06's barrier", "all_give_the_reaction_energy_one_sign": true}, "paths": {"HSE06": {"distance_along_it_angstrom": [0.0, 0.94, 1.26, 1.86, 2.57, 3.32, 3.43], "uncorrected_energy_eV": [0.0, 0.39, 1.16, 3.21, 2.63, 2.56, 2.56], "lengths_angstrom": {"Si1–H209": [1.46, 1.46, 1.46, 1.64, 2.26, 2.34, 2.34], "O154–H209": [2.47, 2.17, 1.87, 1.21, 0.97, 0.98, 0.98]}}, "r²SCAN": {"distance_along_it_angstrom": [0.0, 0.6, 1.33, 2.01, 2.63, 3.31, 4.06], "uncorrected_energy_eV": [0.0, 0.05, 0.97, 3.19, 2.77, 2.69, 2.66], "lengths_angstrom": {"Si1–H209": [1.46, 1.46, 1.47, 1.65, 2.22, 2.35, 2.34], "O154–H209": [2.47, 2.42, 1.93, 1.19, 0.97, 0.98, 0.98]}}}, "hydrogen's_vibrations_in_r²SCAN": {"moving_atoms_with_all_others_held": ["H209"], "harmonic_modes_per_cm": {"start": [619, 782, 2335], "top": ["1283i", 595, 1862], "end": [603, 1201, 3323]}, "zero_point_energy_to_add_eV": {"barrier": {"H": -0.079, "D": -0.056}, "reverse_barrier": {"H": -0.166, "D": -0.117}, "reaction_energy": {"H": 0.086, "D": 0.061}}}, "rates": {"about": "Estimates as (kT/h) exp(−barrier/kT), with any zero-point term above, and with no entropy or tunnelling. They are for atoms that already lie as at that end, so the supply of a reactant isn't in them. A barrier under 0.15 eV has none, nor has a path with no top between its ends, or an end that is held or that lies over a dip. The isotope ratio is from the harmonic partition functions of the modes above. An error of 0.1 eV is a factor of 18 at 125 °C, and of 6 at 400 °C.", "forward at 125 °C": {"log10_per_second": {"HSE06": -26.7, "HISS": -30.1, "r²SCAN": -26.5, "RPBE": -23.7}, "spread_in_decades": 6.4, "rate_over_that_with_D_for_every_moving_H": 2.1}, "forward at 400 °C": {"log10_per_second": {"HSE06": -10.3, "HISS": -12.3, "r²SCAN": -10.1, "RPBE": -8.5}, "spread_in_decades": 3.8, "rate_over_that_with_D_for_every_moving_H": 1.7}, "reverse at 125 °C": {"log10_per_second": {"HSE06": 6.7, "HISS": 5.9, "r²SCAN": 8.1, "RPBE": 8.1}, "spread_in_decades": 2.2, "rate_over_that_with_D_for_every_moving_H": 4.2}, "reverse at 400 °C": {"log10_per_second": {"HSE06": 9.4, "HISS": 9.0, "r²SCAN": 10.3, "RPBE": 10.3}, "spread_in_decades": 1.3, "rate_over_that_with_D_for_every_moving_H": 2.4}}, "electrons_in_HSE06": {"gap of Si₀.₅Ge₀.₅, eV": 0.74, "start": {"iao_charges": {"H209": -0.11, "Si1": 0.71, "O154": -0.92}}, "top": {"iao_charges": {"H209": 0.26, "Si1": 0.23, "O154": -0.84}, "localised orbitals over the valence edge of Si₀.₅Ge₀.₅": [{"eV": -0.65, "spin": "both", "filling": 1.0, "largest_shares": {"Si1": 0.18, "H209": 0.12, "O154": 0.08, "Ge9": 0.05}}]}, "end": {"iao_charges": {"H209": 0.41, "Si1": 0.09, "O154": -0.75}, "localised orbitals over the valence edge of Si₀.₅Ge₀.₅": [{"eV": -0.39, "spin": "both", "filling": 1.0, "largest_shares": {"Si1": 0.27, "Ge9": 0.06, "Si10": 0.06, "Ge22": 0.05}}]}}, "ends_in_HSE06": {"start": [{"atom": "H209", "bonds_angstrom": {"Si1": 1.459}}, {"atom": "Si1", "bonds_angstrom": {"H209": 1.459, "O154": 1.635, "Si10": 2.336, "Ge9": 2.362}, "bond_angles_degrees": [105.6, 105.7, 107.3, 107.9, 114.7, 116.0]}, {"atom": "O154", "bonds_angstrom": {"Si129": 1.611, "Si1": 1.635}, "bond_angles_degrees": [153.8]}], "end": [{"atom": "H209", "bonds_angstrom": {"O154": 0.977}}, {"atom": "Si1", "bonds_angstrom": {"O154": 2.02, "Si10": 2.333, "Ge9": 2.352}, "bond_angles_degrees": [102.3, 105.4, 111.8]}, {"atom": "O154", "bonds_angstrom": {"H209": 0.977, "Si129": 1.697, "Si1": 2.02}, "bond_angles_degrees": [96.2, 109.4, 151.3]}]}, "near_atoms_in_HSE06_angstrom": {"start": {"H209": [0.41, 1.06, 0.62], "O154": [-1.11, -0.88, 0.74], "Si1": [-0.19, 0.17, 1.6], "Si129": [-1.94, -1.34, -0.56], "O178": [1.07, 1.42, -1.79], "O189": [-2.61, -0.04, -1.27], "O199": [-0.99, -2.16, -1.58], "O187": [2.35, 1.95, 0.48], "Si133": [2.52, 1.63, -1.1], "Si10": [1.29, -1.08, 2.9], "Si142": [-0.03, 2.35, -2.51], "O202": [3.32, 0.25, -1.35], "O162": [-1.3, 1.46, -2.96], "O161": [3.03, -1.88, 0.21], "H113": [0.77, -1.48, -3.24], "Ge9": [-1.41, 1.57, 3.07], "O185": [-3.04, -2.35, 0.07], "Si112": [0.08, -2.65, -2.69], "O156": [-2.06, 3.27, 0.51], "Si136": [-2.79, 1.02, -2.49], "O207": [-0.44, 3.55, -1.53], "Si6": [-2.96, 2.72, 1.74], "Si2": [2.88, 3.1, 1.52], "Si8": [-3.26, -2.84, 1.64], "Ge11": [-1.38, -3.72, 2.86], "Si19": [-0.03, -2.4, 4.33], "Ge18": [2.69, 0.33, 4.25], "Si17": [0.02, 3.02, 4.29]}, "top, those over 0.1 Å from the start": {"H209": [0.0, 0.0, 0.0], "O154": [-0.78, -0.84, 0.38], "Si1": [0.1, 0.36, 1.6], "Si129": [-1.92, -1.35, -0.67], "O199": [-1.16, -2.25, -1.77], "O185": [-2.96, -2.26, 0.16]}, "end, those over 0.1 Å from the start": {"H209": [0.04, 0.12, -0.57], "O154": [-0.51, -0.33, 0.1], "Si1": [0.25, 0.64, 1.7], "Si129": [-1.76, -1.17, -0.67], "O178": [1.04, 1.41, -1.67], "O199": [-1.0, -2.11, -1.74], "O187": [2.55, 1.89, 0.45], "H113": [0.78, -1.51, -3.38], "O185": [-2.59, -2.04, 0.36], "Si112": [0.09, -2.67, -2.8], "Si8": [-3.11, -2.74, 1.79], "Ge11": [-1.32, -3.75, 2.98]}}, "other_routes_in_r²SCAN": ["Its end relaxed to the start's bonds, or most of the way."], "run_times": ["r²SCAN relaxation in our DFT code (208 atoms): 57 s on 16 vCPUs (AMD EPYC).", "r²SCAN single point with a search for lower states in our DFT code, 4 runs (208 atoms): 113 to 513 s each on 16 vCPUs (AMD EPYC, Intel Xeon).", "sketches of the reaction's routes from a model of springs: 4 s on 2 vCPUs (AMD EPYC).", "searches for saddles and their ends with a learned potential, and not DFT (208 atoms): 25 s on one shared H100.", "r²SCAN single point in our DFT code, 2 runs (208 atoms): 71 to 91 s each on 16 vCPUs (AMD EPYC 9755, Intel Xeon).", "r²SCAN relaxation of a reaction's end in our DFT code, 4 runs (208 atoms): 71 to 204 s each on 16 vCPUs (AMD EPYC, AMD EPYC 9755, Intel Xeon).", "r²SCAN elastic band in our DFT code (208 atoms): 630 s on 16 vCPUs (AMD EPYC).", "HSE06 relaxation in our DFT code (208 atoms): 292 s on 16 vCPUs (AMD EPYC).", "HSE06 single point with a search for lower states in our DFT code (208 atoms): 31 s on one H200.", "HSE06 relaxation of a reaction's end in our DFT code, 2 runs (208 atoms): 523 to 714 s each on 16 vCPUs (Intel Xeon, Intel Xeon 6975P-C).", "HSE06 elastic band in our DFT code (208 atoms): 1,535 s on 32 vCPUs (AMD EPYC).", "HSE06 single point with a search for lower states in our DFT code, 3 runs (208 atoms): 476 to 990 s each on 32 vCPUs (AMD EPYC).", "HISS single point with a search for lower states in our DFT code, 3 runs (208 atoms): 634 to 912 s each on 32 vCPUs (AMD EPYC, Intel Xeon).", "HISS single point with a search for lower states in our DFT code (208 atoms): 64 s on one H100.", "RPBE single point with a search for lower states in our DFT code, 4 runs (208 atoms): 84 to 261 s each on 16 vCPUs (AMD EPYC, Intel Xeon).", "r²SCAN displacements of hydrogen in our DFT code, 3 runs (208 atoms): 194 to 229 s each on 16 vCPUs (AMD EPYC, Intel Xeon)."]}